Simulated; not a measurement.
{"formula": "TaF5", "space_group": "Cc", "property": "effective masses", "method": {"name": "r²SCAN+rVV10 without spin–orbit coupling or phonons, as the bare bands' conductivity masses, averaged over each edge's carriers at 300 K", "program": "The DFT code and BoltzTraP2 26.3.1"}, "notes": ["A carrier's mass is the harmonic mean over directions.", "The distance to the next band is the least at one k-point, among the states within 0.1 eV of the edge.", "Spin–orbit coupling on its heavy atoms can change the masses markedly.", "Values are capped at 50 mₑ. A heavier mass is only rough, and the interpolation's noise can make it far too light.", "Coordinates of k are in the reciprocal axes of the conventional cell.", "The remaining notes are on the crystal's structure and ground state.", "The gap of a halide in r²SCAN+rVV10 is typically 25 to 35% too narrow, by our tests.", "With spin–orbit coupling a gap in r²SCAN+rVV10 is usually too narrow, so it needn't be nearer the real one than the gap without."], "caution": "Some of these results are doubtful; see the notes after them.", "structure": {"cell": {"a": 9.406, "b": 4.786, "c": 7.748, "beta": 115.29}, "sites": [["Ta", "4a", 0, 0.024, 0], ["F", "4a", 0.0014, 0.1592, 0.7701], ["F", "4a", 0.0913, 0.3229, 0.5018], ["F", "4a", 0.1956, 0.1468, 0.1812], ["F", "4a", 0.3065, 0.3434, 0.9019], ["F", "4a", 0.4084, 0.1946, 0.5854]], "relaxed_in": "r²SCAN+rVV10", "starting_structure": "a calculated one from the Alexandria database"}, "values": {"electron_mass_mₑ": 5.5, "electron_masses_by_direction_mₑ": {"along c": 1.9, "normal to the bc plane": "over 50", "along b": "over 50"}, "electron_density_of_states_mass_mₑ": 19, "effective_density_of_conduction_states_at_300_K_per_cm3": 2.1e+21, "conduction_bottom_at": "near k = (0.15, 0.27, −0.01)", "distance_to_the_next_conduction_band_eV": 0.05, "hole_mass_mₑ": 21, "hole_masses_by_direction_mₑ": {"normal to the bc plane": 18, "along b": 19, "along c": 31}, "hole_density_of_states_mass_mₑ": 27, "effective_density_of_valence_states_at_300_K_per_cm3": 3.4e+21, "valence_top_at": "zone-boundary point k = (0.5, 0.5, 0)", "distance_to_the_next_valence_band_eV": 0.0}, "ground_state": {"method": "r²SCAN+rVV10", "program": "dft", "energy_above_hull_meV_per_atom": 69, "magnetic_order": "none"}, "notes_on_the_results": {"notes": ["The conduction band comes within 0.02 eV of its bottom at the zone-boundary point k = (0.5, 0.5, 0) too.", "Electrons, whose edge lies at a point near k = (0.15, 0.27, −0.01): 1.92 mₑ along c, 61 normal to the bc plane and 150 along b, with a harmonic mean of 5.51. Their band comes within 0.02 eV of that edge at the zone-boundary point k = (0.5, 0.5, 0), where the gap counts as direct. Their density-of-states mass, with all bands and valleys, is 18.9 mₑ. At the edge's own wavevector, the next band lies 0.07 eV higher. Among the states within 0.1 eV of the edge, that vertical distance falls to about 0.05 eV.", "The remaining notes are on the crystal's structure and ground state.", "The crystal's relaxation moved far from the starting structure.", "The crystal lies 69 meV per atom above another structure of this formula, a measured one (COD 1528377) in space group C2/m."], "on_the_method": {"known_error": "We have no test on bands as narrow as its electrons' and holes', whose masses depend strongly on the functional, and whose real carriers often hop as small polarons."}}, "run_times": {"this_property": ["r²SCAN+rVV10 single point with band energies, 5 runs (12 atoms, 60 k-points): from 10 s (bands at 80 k-points) to 34 s (bands at 320 k-points) on 16 vCPUs (Intel Xeon), summing to 1.7 min.", "r²SCAN+rVV10 single point with band energies (12 atoms, 60 k-points, bands at 1 k-point): 11 s on 4 vCPUs (Intel Xeon).", "BoltzTraP2, band interpolation and Boltzmann transport (12 atoms, 10 bands, 448 irreducible k-points): 12 s on 4 vCPUs (Intel Xeon).", "Together these used 28 vCPU-minutes."]}}